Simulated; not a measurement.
{"formula": "MgGa2SnO6", "space_group": "R3", "property": "Mössbauer parameters", "of": {"nucleus": "119Sn"}, "method": {"name": "r²SCAN", "program": "dft", "known_error": "In our tests its isomer shifts missed 27 measured ones by 0.12 mm/s on average, and its splittings were typically a quarter off, and too large for tin(II)."}, "notes": ["The parameters are for atoms at rest. Velocities are for the γ ray of 23.87 keV. The splitting has the sign of eQVzz, for the excited level's tabulated quadrupole moment Q of −132 mb (Stone, IAEA, INDC(NDS)-0833, 2021).", "The isomer shift is against CaSnO₃ or SnO₂, from the density at the nucleus by a straight line that is fitted to the measured shifts of 27 sites. How well it ranks similar crystals hasn't been tested.", "Spin–orbit coupling is left out, which can move the gradients at and beside Sn. In our tests it moved some heavy elements' by next to nothing, and Bi's in Bi₂Se₃ by over half.", "The remaining notes are on the crystal's structure and ground state.", "The gap in r²SCAN is typically 20 to 30% too narrow, by our tests."], "structure": {"cell": {"a": 5.12, "c": 13.753}, "sites": [["Mg", "3a", 0, 0, 0], ["Ga", "3a", 0, 0, 0.2129], ["Ga", "3a", 0, 0, 0.7105], ["Sn", "3a", 0, 0, 0.5014], ["O", "9b", 0.0378, 0.3553, 0.7733], ["O", "9b", 0.0427, 0.6855, 0.2727]], "relaxed_in": "r²SCAN", "starting_structure": "a calculated one from the Alexandria database"}, "values": {"sites": {"Sn": {"isomer_shift_mm_per_s": 0.19, "quadrupole_splitting_mm_per_s": -0.31, "Vzz_1e21_V_per_m2": 3.76, "asymmetry": 0, "Vzz_axis": "along c"}}}, "ground_state": {"method": "r²SCAN", "program": "dft", "energy_above_hull_meV_per_atom": 59, "magnetic_order": "none"}, "notes_on_the_results": {"notes": ["By Löwdin's projections, Sn's valence shell holds 0.80 s and 1.44 p electrons, of which the p orbital along the axis of Vzz holds 0.48 electrons, and the two across it 0.48 each on average. These counts move charge from anions to cations, so they compare only between sites with like neighbours, and to about 0.03 electron. In our tests an imbalance of under 0.2 electron followed the gradient poorly. In a few test crystals an s electron was worth about +3.6 mm/s of shift, and a p electron −0.4."]}, "run_times": {"this_property": ["r²SCAN single point with electric field gradients (10 atoms, 432 k-points): 16 s on 4 vCPUs (AMD EPYC).", "r²SCAN single point (10 atoms, 432 k-points): 20 s on 4 vCPUs (AMD EPYC).", "Together these used 2.4 vCPU-minutes."]}}